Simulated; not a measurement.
{"step": "Ti(CH3C(CH2)CH3)Cl3* → TiCl3* + CH3C(CH2)CH3*", "face": "Al₃Ti(110)", "about": "Part of a network of reactions for the thermal atomic layer deposition of Al3Ti on itself. The slab was cut from the crystal at rev-vdW-DF2's lattice (a = 3.833, c = 8.610 Å), and is 8.1 Å thick, with its lowest 57% of atoms held and Al outermost. In rev-vdW-DF2 it had the lowest surface energy of 23 endings of 9 low-index faces that aren't polar, each in its smallest cell, at chemical potentials midway between those of the film's equilibria with its two neighbouring solids. In rev-vdW-DF2's tests of this slab with Cl, CO and an adatom, a finer k-mesh than the energies' moved an energy of adsorption by up to 0.03 eV (1.9%), a wider cell (where the site was the same) by 0.007 eV (0.5%), and more held layers by 0.07 eV (4.5%), where the percentages are of those energies' mean size.", "method": "Plane-wave PAW DFT in our DFT code. rev-vdW-DF2 made the structures and vibrations, from starts that learned potentials proposed, and r²SCAN+rVV10, optB88-vdW and RPBE are single points on those structures. optB88-vdW is close kin to rev-vdW-DF2, so their agreement shows little, and RPBE has no dispersion, so it binds large fragments too weakly. A star marks what is adsorbed. Each fragment is alone in its cell on a clean face, where a film that grows is crowded and rough. Energies are electronic, with no zero-point energy unless they say so. The slab is Al66Ti18, with its lowest 48 atoms held, in a cell of 1.40 nm² by 27.5 Å, with a dipole correction. Its k-mesh is 2×2 shifted for structures and 3×3 shifted for energies, which are extrapolated from a Gaussian smearing of 0.2 eV. Each energy had a search for lower electronic states. rev-vdW-DF2's also tested for a magnet, and the other methods have spin only where it found one. Wavenumbers are with the slab held still, so by the reduced mass the stretch of a bond to one of its atoms is too low, by up to about half where that atom is much the lighter. Reactants and products are each at their lowest found, and apart, from runs that aren't among those timed here. Atoms count as bonded within 1.22 times the sum of their covalent radii plus 0.1 Å, and hollows of different stacking aren't told apart.", "search": "The learned potential PET-MAD began 32 scans, and refined the lowest, which it also tried at 24 other places. Another learned potential climbed from 32 copies of the lowest tops. A second search began from a low pose of Ti(CH3C(CH2)CH3)Cl3* that DFT had relaxed. DFT tried 3 of the lowest paths, and a lower one may exist. Moves between sites and conformers are taken to be faster than the step. One calculator jumped between all these structures, which is the likely cause of any warning on its trajectory's energy.", "known_errors": ["Against 15 barriers of small molecules on Ru, Rh, Ir and NiAl, derived from measurements (three are those of functionals that match molecular beams, one of them RPBE), the mean absolute error was 0.41 eV (46% of the mean size) in rev-vdW-DF2, 0.50 (55%) in r²SCAN+rVV10, 0.35 (39%) in optB88-vdW and 0.16 (18%) in RPBE. On average rev-vdW-DF2 put the 7 from the gas 0.56 eV (77%) too low, the 5 splittings on the surface 0.29 eV (31%) too low and the 3 recombinations 0.28 eV (22%) too high. In rev-vdW-DF2, 29 differences between them of over 0.2 eV (0.87 on average) were 58% off, and 86% had the right sign. So rev-vdW-DF2 missed our pass mark (0.2 eV and 25%, with differences under 50% off and 85% right in sign). RPBE met it. Trends between faces are barely tested. No measured case had a halogen, a precursor or a large ligand, or was on Mo or a silicide.", "In all 26 whole reactions that were checked against tabulated enthalpies (of metal halides, carbonyls and RuO₄), all four methods put the way from the gaseous precursor to the film too far uphill, by a mean 1.6 to 1.9 eV a molecule (47% to 57% of the mean size). Their spread doesn't show this error, and how it's shared among the steps is unknown.", "A random 162 steps were searched again on PET-MAD alone, about three times as hard and from another seed. In rev-vdW-DF2 its top was over 0.1 eV lower (about 14% of a typical barrier) in 24, and that much higher in 11. Only 10 of the lower ones were converged saddles that lead to the products, and those were at most 0.5 eV lower.", "As a test of the program alone, VASP made r²SCAN+rVV10 single points on the same structures for 1099 steps of smaller fragments without spin. Its barriers differed from our DFT code's by a mean 0.004 eV (0.6% of their mean size), and by at most 0.03."], "outcome": "The top is a saddle that was converged on DFT's forces, with a negative curvature along its mode. DFT relaxations from its two sides gave the structures before and after it. Those could stop at 0.05 eV/Å, so either may be a shelf and no true minimum.", "top_above_the_reactants_eV": {"rev-vdW-DF2": 0.59, "r²SCAN+rVV10": 0.45, "optB88-vdW": 0.56, "RPBE": 0.28, "range": "0.31 eV, 66% of their mean size (0.14 eV without RPBE)"}, "reaction_energy_eV": {"rev-vdW-DF2": 0.19, "r²SCAN+rVV10": 0.1, "optB88-vdW": 0.18, "RPBE": -0.29, "range": "0.48 eV, 253% of their mean size (0.09 eV without RPBE)", "signs": "differ, but only by RPBE's"}, "rates": {"about": "By transition-state theory, at kT/h over the highest in free energy of the top and the two sides, with no tunnelling, diffusion or count of equivalent paths. Where two fragments meet, a constant is per site, and is to be multiplied by both coverages. The adsorbate's atoms vibrate harmonically on a rigid slab, with imaginary modes and those under 50 cm⁻¹ raised to that, which understates the entropy of what is loosely bound.", "°C": [200, 300, 400], "forward": {"rev-vdW-DF2_zero_point_change_to_the_top_eV": 0.02, "rev-vdW-DF2_prefactor_over_the_top_at_300_°C_per_s": "5.9e+13", "log10_rate_constant_per_s": {"rev-vdW-DF2": [7.3, 8.5, 9.3], "r²SCAN+rVV10": [8.7, 9.6, 10.3], "optB88-vdW": [7.5, 8.7, 9.5], "RPBE": [10.5, 11.2, 11.6], "range": [3.2, 2.7, 2.3], "range_without_RPBE": [1.4, 1.1, 1.0]}}, "backward": {"rev-vdW-DF2_zero_point_change_to_the_top_eV": 0.01, "rev-vdW-DF2_prefactor_over_the_top_at_300_°C_per_s": "1.4e+11", "log10_rate_constant_per_s": {"rev-vdW-DF2": [6.8, 7.5, 8.1], "r²SCAN+rVV10": [7.3, 8.0, 8.4], "optB88-vdW": [7.0, 7.7, 8.2], "RPBE": [5.0, 6.1, 6.8], "range": [2.3, 1.9, 1.6], "range_without_RPBE": [0.5, 0.5, 0.3]}}}, "in_rev-vdW-DF2": {"apart": {"Ti(CH3C(CH2)CH3)Cl3*": "Ti to 4 Al and 1 Ti; C to 1 Al (×2); Cl to 1 Al (×3)", "TiCl3*": "Ti to 4 Al and 1 Ti; Cl to 1 Al (×3)", "CH3C(CH2)CH3*": "no bond to the slab"}, "along_the_path": {"before": {"eV_against_the_top_on_the_structures_mesh": -0.31, "parting_Ti1–C2_Å": 2.35, "bonded": "Ti to 4 Al and 1 Ti; C to 1 Al; Cl to 1 Al (×3)"}, "top": {"eV_against_the_top_on_the_structures_mesh": 0.0, "parting_Ti1–C2_Å": 2.63, "bonded": "Ti to 4 Al and 1 Ti; Cl to 1 Al (×3)"}, "after": {"eV_against_the_top_on_the_structures_mesh": -0.21, "parting_Ti1–C2_Å": 4.52, "bonded": "Ti to 4 Al and 1 Ti; Cl to 1 Al (×3)"}}, "at_the_top": {"bonds_to_the_slab_Å": {"Ti1–Al(s)": [2.84, 3.0, 3.03, 3.15], "Ti1–Ti(s)": [2.88], "Cl14–Al(s)": [2.33], "Cl15–Al(s)": [2.33], "Cl16–Al(s)": [2.34]}, "own_bonds_Å": {"Ti1–C2": 2.63, "C2–C5": 1.38, "C5–C6": 1.5, "C5–C10": 1.5, "Ti1–Cl14": 2.52, "Ti1–Cl15": 2.45, "Ti1–Cl16": 2.5}, "bader_charge_e": -1.28, "bader_charges_e": {"Ti1": 1.23, "C2": -0.26, "C5": -0.09, "C6": 0.02, "C10": 0.01, "Cl14": -0.78, "Cl15": -0.78, "Cl16": -0.79}, "work_function_eV": {"clean": 4.3, "with_it": 4.01}, "d_band_centre_of_the_bonded_atoms_when_clean_eV": 1.23, "moment_of_the_cell_μB": 0.67, "largest_move_of_a_slab_atom_Å": 0.12, "wavenumbers_cm-1": "107i 45 54 64 68 102 127 138 148 158 163 175 188 197 205 218 236 251 266 290 380 419 423 737 784 852 916 952 997 1027 1033 1260 1347 1353 1361 1417 1425 1428 1443 1512 2901 2915 2970 2972 3005 3026 3044 3116", "structure_Å": "Ti1 0.00 0.00 1.64; C2 1.19 -2.04 2.78; H3 0.29 -2.65 2.88; H4 2.05 -2.54 2.31; C5 1.45 -1.01 3.65; C6 2.88 -0.54 3.81; H7 3.38 -1.21 4.54; H8 3.44 -0.59 2.87; H9 2.95 0.48 4.20; C10 0.51 -0.59 4.75; H11 0.90 -0.99 5.70; H12 0.46 0.50 4.86; H13 -0.51 -0.99 4.61; Cl14 -1.67 1.74 2.39; Cl15 1.55 1.78 2.29; Cl16 -1.90 -1.47 2.34; Ti(s) -0.19 0.14 -1.23; Al(s) 1.18 2.29 0.04; Al(s) -1.58 -2.01 0.08; Al(s) -1.59 2.25 0.11; Al(s) 1.17 -2.03 0.04"}}, "doubts": ["Some of these results are doubtful; see the notes after them."], "notes_on_the_results": {"doubts": ["TiCl3* has a moment in r²SCAN+rVV10 that differs from rev-vdW-DF2's by over 2 μB, so that energy may include the slab's own magnetism.", "The top has a moment in r²SCAN+rVV10 that differs from rev-vdW-DF2's by over 2 μB, so that energy may include the slab's own magnetism."]}, "run_times": ["a search for a fragment's poses with the learned potential PET-MAD (100 atoms): 608 s on 16 vCPUs (AMD EPYC).", "a search for a step's saddles with the learned potential PET-MAD, 2 runs (100 atoms): 883 to 1,927 s each on 16 vCPUs (AMD EPYC, Intel Xeon).", "rev-vdW-DF2 search for a saddle and its ends in our DFT code, with the learned potential PET-MAD choosing the steps, 3 runs (100 atoms): 514 to 3,596 s each on 16 vCPUs (AMD EPYC, Intel Xeon).", "rev-vdW-DF2 relaxation of a slab in our DFT code (84 atoms): 22 s on 16 vCPUs (AMD EPYC).", "rev-vdW-DF2 single point on a slab in our DFT code, with a search for lower electronic states, 3 runs (84 to 100 atoms): 15 to 279 s each on 16 vCPUs (AMD EPYC).", "r²SCAN+rVV10 single point on a slab in our DFT code, with a search for lower electronic states, 2 runs (84 to 100 atoms): 85 to 1,964 s each on 16 vCPUs (AMD EPYC, Intel Xeon).", "optB88-vdW single point on a slab in our DFT code, with a search for lower electronic states, 2 runs (84 to 100 atoms): 29 to 294 s each on 16 vCPUs (AMD EPYC, Intel Xeon).", "RPBE single point on a slab in our DFT code, with a search for lower electronic states, 2 runs (84 to 100 atoms): 21 to 124 s each on 16 vCPUs (AMD EPYC).", "searches for saddles and their ends with a learned potential, and not DFT (100 atoms): 25 s on one shared H100.", "rev-vdW-DF2 force constants of an adsorbate by finite differences in our DFT code, 3 runs (100 atoms): 717 to 978 s each on 16 vCPUs (AMD EPYC, Intel Xeon)."]}